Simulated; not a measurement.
{"material": "SnS on In₂Se₃-tet", "family": "stacked monolayers of unlike semiconductors", "design": {"first": "In2Se3-tet", "second": "SnS"}, "what": "The band offsets of one monolayer on another. The barrier for an electron is the second sheet's conduction edge less the first's, and for a hole the first's valence edge less the second's. Where a sheet's two faces are of different elements, the one named last faces the other sheet. A polar sheet's free structure may be given either way up. No sheet's stability was tested. Structures are Cartesian, in Å.", "method": "Each free sheet is relaxed in r²SCAN+rVV10 within its structure type, after a rough relaxation in PBEsol. Its band edges against the vacuum are HSE06's, with r²SCAN's shift by spin–orbit coupling. A slightly strained common cell, relaxed in r²SCAN+rVV10, adds the dipole that joining makes. It stands for a twisted or incommensurate stack, on which the spacing and binding depend. The sheets' mixing of states and screening of each other are left out, as are excitons, and an alloy is one ordered cell. All is in VASP, without spin polarisation.", "check_against_measurements": {"summary": "No barrier for electrons was scored against a measurement in this family. Five between dichalcogenides of Mo, W or Pt were missed by 0.07 eV on average (Baranowski 2017, Li 2021, Catanzaro 2023, Zhao 2024, Zhang 2025). The one that was found for another sheet, from MoS₂ into BN, is converted from two measurements for holes that disagree (Xing 2020, Huberich 2026), and the calculation is 1.3 eV under their mean. The barrier for holes failed its check, mostly through doubtful measurements that it missed by up to 2.8 eV, as from WSe₂ into SnS₂ (Zribi 2019). It was 0.4 to 0.5 eV too small into BN from three dichalcogenides (Ulstrup 2019, Sushko 2020, Magorrian 2022), and 0.4 too large from MoSe₂ into PbI₂ (Xiao 2020). From WS₂ into GaS it is 0.97 eV, against 0.58 for stoichiometric GaS and 0.92 for a sulphur-poor film (Lu 2021). The least change below is a guess from those misses. No binding energy was checked.", "properties": {"barrier for electrons": {"bar": "unchecked", "least_change_taken_as_resolved": "0.6 eV"}}, "failed": {"barrier for holes": "an error in a change of 1.12 eV, against a bar of 0.35 and 1.07 for predicting no change, mostly through three doubtful measurements among nine"}}, "caution": "Some of these results are doubtful; see the notes after them.", "first": {"name": "In2Se3-tet", "formula": "In2Se3", "structure_type": "the polar α form, whose octahedral In is nearer the other sheet for oct, and whose tetrahedral In for tet", "edges_against_the_facing_vacuum_eV": {"r2SCAN": {"valence": -5.31, "conduction": -4.104}, "HSE06": {"valence": -5.556, "conduction": -3.999}, "HSE06_with_spin_orbit_shift": {"valence": -5.501, "conduction": -3.997}}, "edges_in_this_cell's_zone": ["Γ", "Γ"], "gap_eV": 1.504, "least_direct_gap_eV": 1.504, "vacuum_rise_from_far_to_facing_side_eV": -1.433, "before_relaxing": {"symbols": ["Se", "In", "Se", "In", "Se"], "cell": [[4.0348, 0.0, 0.0], [-2.0174, 3.494239, 0.0], [0.0, 0.0, 20.217328]], "positions": [[0.0, 0.0, 7.0], [0.0, 2.329493, 8.199109], [0.0, 2.329493, 10.819109], [2.0174, 1.164746, 12.018218], [0.0, 0.0, 13.217328]]}, "relaxed": {"symbols": ["Se", "In", "Se", "In", "Se"], "cell": [[4.032916, 0.0, 0.0], [-2.016458, 3.492607, 0.0], [0.0, 0.0, 20.744168]], "positions": [[0.0, 0.0, 7.0], [-0.0, 2.328405, 8.237844], [-0.0, 2.328405, 10.748834], [2.016458, 1.164202, 12.42927], [0.0, 0.0, 13.744168]]}}, "second": {"name": "SnS", "formula": "SnS", "structure_type": "puckered, like black phosphorus", "edges_against_the_facing_vacuum_eV": {"r2SCAN": {"valence": -4.925, "conduction": -3.03}, "HSE06": {"valence": -5.128, "conduction": -2.912}, "HSE06_with_spin_orbit_shift": {"valence": -5.123, "conduction": -2.997}}, "edges_in_this_cell's_zone": ["0.56 Å⁻¹ from Γ", "0.66 Å⁻¹ from Γ"], "gap_eV": 2.126, "least_direct_gap_eV": 2.324, "vacuum_rise_from_far_to_facing_side_eV": -0.0, "before_relaxing": {"symbols": ["Sn", "S", "Sn", "S"], "cell": [[4.026, 0.0, 0.0], [0.0, 4.4408, 0.0], [0.0, 0.0, 16.5864]], "positions": [[0.0, 0.177632, 9.5864], [2.013, 2.042768, 9.5864], [2.013, 2.398032, 7.0], [0.0, -0.177632, 7.0]]}, "relaxed": {"symbols": ["Sn", "S", "Sn", "S"], "cell": [[3.966142, 0.0, 0.0], [0.0, 4.347258, 0.0], [0.0, 0.0, 16.953471]], "positions": [[0.0, 0.215361, 9.953471], [1.983071, 1.958268, 9.53263], [1.983071, 2.38899, 7.0], [0.0, 4.131897, 7.420841]]}}, "alignment": "type II, with electrons in In₂Se₃-tet and holes in SnS, 1.12 eV apart", "barriers_from_first_into_second_eV": {"electron": 1.005, "hole": -0.383}, "stack": {"principal_strains": [[0.0258, -0.0146], [0.0152, -0.0239]], "spacing_A": 3.415, "rigid_binding_meV_per_A2": 15.03, "rise_of_second_sheet_by_the_dipole_eV": 0.005, "before_relaxing": {"symbols": ["Se", "In", "Se", "In", "Se", "Se", "In", "Se", "In", "Se", "Se", "In", "Se", "In", "Se", "Se", "In", "Se", "In", "Se", "Se", "In", "Se", "In", "Se", "Se", "In", "Se", "In", "Se", "Se", "In", "Se", "In", "Se", "Se", "In", "Se", "In", "Se", "Se", "In", "Se", "In", "Se", "Se", "In", "Se", "In", "Se", "Se", "In", "Se", "In", "Se", "Se", "In", "Se", "In", "Se", "Sn", "S", "Sn", "S", "Sn", "S", "Sn", "S", "Sn", "S", "Sn", "S", "Sn", "S", "Sn", "S", "Sn", "S", "Sn", "S", "Sn", "S", "Sn", "S", "Sn", "S", "Sn", "S", "Sn", "S", "Sn", "S", "Sn", "S", "Sn", "S", "Sn", "S", "Sn", "S"], "cell": [[11.935146, 0.0, 0.0], [-4.158475, 14.315384, 0.0], [0.0, 0.0, 27.513639]], "positions": [[5.832504, 10.736538, 13.744168], [5.862519, 8.35064, 12.506324], [5.862519, 8.35064, 9.995334], [3.85832, 9.54359, 8.314898], [5.832504, 10.736538, 7.0], [7.866718, 7.157692, 13.744168], [7.896733, 4.771794, 12.506324], [7.896733, 4.771794, 9.995334], [5.892535, 5.964744, 8.314898], [7.866718, 7.157692, 7.0], [9.900932, 3.578846, 13.744168], [9.930948, 1.192948, 12.506324], [9.930948, 1.192948, 9.995334], [7.926749, 2.385898, 8.314898], [9.900932, 3.578846, 7.0], [1.854121, 10.736538, 13.744168], [1.884137, 8.35064, 12.506324], [1.884137, 8.35064, 9.995334], [-0.120062, 9.54359, 8.314898], [1.854121, 10.736538, 7.0], [3.888336, 7.157692, 13.744168], [3.918351, 4.771794, 12.506324], [3.918351, 4.771794, 9.995334], [1.914152, 5.964744, 8.314898], [3.888336, 7.157692, 7.0], [5.92255, 3.578846, 13.744168], [5.952565, 1.192948, 12.506324], [5.952565, 1.192948, 9.995334], [3.948367, 2.385898, 8.314898], [5.92255, 3.578846, 7.0], [7.956764, 0.0, 13.744168], [3.828305, 11.929486, 12.506324], [3.828305, 11.929486, 9.995334], [1.824106, 13.122436, 8.314898], [7.956764, 0.0, 7.0], [-2.124261, 10.736538, 13.744168], [-2.094245, 8.35064, 12.506324], [-2.094245, 8.35064, 9.995334], [7.836702, 9.54359, 8.314898], [-2.124261, 10.736538, 7.0], [-0.090046, 7.157692, 13.744168], [-0.060031, 4.771794, 12.506324], [-0.060031, 4.771794, 9.995334], [9.870917, 5.964744, 8.314898], [-0.090046, 7.157692, 7.0], [1.944168, 3.578846, 13.744168], [1.974183, 1.192948, 12.506324], [1.974183, 1.192948, 9.995334], [-0.030015, 2.385898, 8.314898], [1.944168, 3.578846, 7.0], [3.978382, 0.0, 13.744168], [-0.150077, 11.929486, 12.506324], [-0.150077, 11.929486, 9.995334], [-2.154276, 13.122436, 8.314898], [3.978382, 0.0, 7.0], [0.0, 0.0, 13.744168], [7.806687, 11.929486, 12.506324], [7.806687, 11.929486, 9.995334], [5.802488, 13.122436, 8.314898], [0.0, 0.0, 7.0], [5.497276, 11.480472, 17.560168], [5.413306, 8.901066, 17.981009], [5.732214, 8.617395, 20.513639], [8.397093, 8.901066, 20.092798], [8.716001, 8.617395, 17.560168], [8.63203, 6.037989, 17.981009], [8.950938, 5.754318, 20.513639], [-0.319329, 6.037989, 20.092798], [-0.470297, 11.480472, 17.560168], [-0.554267, 8.901066, 17.981009], [-0.235359, 8.617395, 20.513639], [2.42952, 8.901066, 20.092798], [2.748428, 8.617395, 17.560168], [2.664457, 6.037989, 17.981009], [2.983365, 5.754318, 20.513639], [5.648244, 6.037989, 20.092798], [5.967152, 5.754318, 17.560168], [5.883182, 3.174912, 17.981009], [6.20209, 2.891241, 20.513639], [8.866968, 3.174912, 20.092798], [9.185876, 2.891241, 17.560168], [9.101906, 0.311835, 17.981009], [5.262339, 14.343549, 20.513639], [12.085692, 0.311835, 20.092798], [-0.000421, 5.754318, 17.560168], [-0.084392, 3.174912, 17.981009], [0.234516, 2.891241, 20.513639], [2.899395, 3.174912, 20.092798], [3.218303, 2.891241, 17.560168], [3.134333, 0.311835, 17.981009], [-0.705234, 14.343549, 20.513639], [6.118119, 0.311835, 20.092798], [2.278552, 14.343549, 17.560168], [2.194582, 11.764143, 17.981009], [2.51349, 11.480472, 20.513639], [5.178368, 11.764143, 20.092798], [-3.689021, 14.343549, 17.560168], [8.162155, 11.764143, 17.981009], [8.481063, 11.480472, 20.513639], [-0.789205, 11.764143, 20.092798]]}, "relaxed": {"symbols": ["Se", "In", "Se", "In", "Se", "Se", "In", "Se", "In", "Se", "Se", "In", "Se", "In", "Se", "Se", "In", "Se", "In", "Se", "Se", "In", "Se", "In", "Se", "Se", "In", "Se", "In", "Se", "Se", "In", "Se", "In", "Se", "Se", "In", "Se", "In", "Se", "Se", "In", "Se", "In", "Se", "Se", "In", "Se", "In", "Se", "Se", "In", "Se", "In", "Se", "Se", "In", "Se", "In", "Se", "Sn", "S", "Sn", "S", "Sn", "S", "Sn", "S", "Sn", "S", "Sn", "S", "Sn", "S", "Sn", "S", "Sn", "S", "Sn", "S", "Sn", "S", "Sn", "S", "Sn", "S", "Sn", "S", "Sn", "S", "Sn", "S", "Sn", "S", "Sn", "S", "Sn", "S", "Sn", "S"], "cell": [[11.935146, 0.0, 0.0], [-4.158475, 14.315384, 0.0], [0.0, 0.0, 27.12029]], "positions": [[5.836591, 10.70624, 13.717883], [5.871366, 8.357039, 12.499516], [5.861338, 8.33579, 9.983635], [3.853407, 9.525689, 8.307542], [5.834809, 10.745171, 7.003392], [7.864921, 7.136492, 13.741191], [7.897451, 4.792802, 12.504355], [7.893407, 4.761016, 9.989485], [5.89091, 5.952754, 8.311902], [7.871622, 7.169033, 7.002653], [9.91209, 3.574691, 13.713344], [9.931383, 1.219386, 12.487377], [9.925174, 1.188215, 9.97543], [7.920982, 2.369164, 8.307236], [9.902782, 3.589109, 7.000282], [1.847762, 10.729498, 13.750948], [1.894837, 8.382904, 12.50504], [1.885068, 8.346654, 9.988319], [-0.126011, 9.525566, 8.306494], [1.857659, 10.747311, 7.005635], [3.882124, 7.147475, 13.74744], [3.927187, 4.796334, 12.513383], [3.916653, 4.764877, 9.995219], [1.909079, 5.948783, 8.304456], [3.891536, 7.165387, 7.001266], [5.918813, 3.562926, 13.749149], [5.955469, 1.209855, 12.513689], [5.950048, 1.183433, 9.996338], [3.945345, 2.372692, 8.311576], [5.925922, 3.59086, 7.006108], [7.961421, -0.011289, 13.739768], [3.831523, 11.950257, 12.510086], [3.827358, 11.921217, 9.993855], [1.816871, 13.104851, 8.309187], [7.958212, 0.008001, 7.00514], [-2.133391, 10.72268, 13.740522], [-2.090866, 8.375909, 12.500287], [-2.100078, 8.343364, 9.985635], [7.836471, 9.530541, 8.309842], [-2.117891, 10.748695, 7.000671], [-0.092927, 7.159117, 13.726593], [-0.047408, 4.809803, 12.483067], [-0.063124, 4.772616, 9.970586], [9.865787, 5.947629, 8.304887], [-0.086655, 7.170463, 7.00023], [1.924501, 3.577591, 13.730865], [1.988806, 1.221204, 12.50258], [1.97274, 1.188396, 9.986473], [-0.033505, 2.373195, 8.304234], [1.950065, 3.588048, 7.0], [3.969338, -0.009517, 13.751322], [-0.143169, 11.952614, 12.511444], [-0.154433, 11.922904, 9.993981], [-2.156016, 13.107989, 8.30878], [3.982794, 0.012525, 7.004332], [-0.011378, -0.022417, 13.696078], [7.819847, 11.937868, 12.48539], [7.804762, 11.91776, 9.973139], [5.798512, 13.106708, 8.304897], [0.00489, 0.011262, 7.002074], [5.494648, 11.5382, 17.167058], [5.398203, 8.87099, 17.542477], [5.74427, 8.653078, 20.093226], [8.378882, 8.868417, 19.668818], [8.728845, 8.660261, 17.129621], [8.620661, 6.006146, 17.546208], [8.960582, 5.79283, 20.098738], [-0.33424, 6.007743, 19.685222], [-0.443148, 11.517929, 17.130941], [-0.567065, 8.869579, 17.547734], [-0.219747, 8.652421, 20.097646], [2.413395, 8.869831, 19.663403], [2.763948, 8.646753, 17.122273], [2.653823, 6.000565, 17.545741], [2.999035, 5.791033, 20.09471], [5.633655, 6.006337, 19.659506], [5.985955, 5.78518, 17.121956], [5.88195, 3.140332, 17.579413], [6.218325, 2.924307, 20.12029], [8.85343, 3.144139, 19.709228], [9.174426, 2.920436, 17.170371], [9.08833, 0.271342, 17.560235], [9.424889, 0.062035, 20.111225], [0.13377, 0.273899, 19.738506], [0.009721, 5.7729, 17.150445], [-0.105856, 3.128998, 17.551053], [0.245857, 2.926266, 20.102207], [2.879937, 3.143335, 19.68406], [3.255479, 2.917527, 17.154345], [3.134868, 0.271872, 17.573795], [3.472955, 0.059198, 20.113449], [6.105919, 0.280356, 19.681574], [6.440564, 0.063474, 17.139978], [2.190434, 11.733393, 17.561526], [2.527439, 11.513652, 20.108209], [5.166531, 11.726219, 19.712446], [0.485809, 0.079256, 17.201895], [8.147161, 11.729279, 17.542994], [8.49385, 11.512739, 20.092791], [-0.80762, 11.734437, 19.668107]]}}, "notes_on_the_results": {"warnings": ["One barrier is too near zero for this method to settle the type of alignment."]}, "run_times": ["r²SCAN+rVV10 relaxation of a free sheet in VASP, on 8×8 k-points, 2 runs (4 to 5 atoms): 721 to 1,563 s each on 16 vCPUs (AMD EPYC).", "r²SCAN and HSE06 bands of a free sheet in VASP, on 12×12 k-points, 2 runs (4 to 5 atoms): 525 to 526 s each on 16 vCPUs (AMD EPYC, Intel Xeon).", "r²SCAN bands of a free sheet with spin–orbit coupling in VASP, on 24×24 k-points (5 atoms): 746 s on 16 vCPUs (AMD EPYC).", "r²SCAN bands of a free sheet with spin–orbit coupling in VASP, on 36×36 k-points (4 atoms): 2,094 s on 16 vCPUs (AMD EPYC).", "r²SCAN+rVV10 search for the stack's spacing in VASP, on 2×2 k-points (100 atoms): 5,294 s on 60 vCPUs (AMD EPYC).", "r²SCAN+rVV10 relaxation of the stack in VASP, on 2×2 k-points (100 atoms): 2,706 s on 60 vCPUs (AMD EPYC).", "r²SCAN+rVV10 energy and dipole of the stack in VASP, on 2×2 k-points (100 atoms): 1,673 s on 60 vCPUs (Intel Xeon).", "r²SCAN+rVV10 energy and dipole of the stack's lower sheet in VASP, on 2×2 k-points (60 atoms): 1,078 s on 60 vCPUs (AMD EPYC).", "r²SCAN+rVV10 energy and dipole of the stack's upper sheet in VASP, on 2×2 k-points (40 atoms): 765 s on 60 vCPUs (AMD EPYC)."]}